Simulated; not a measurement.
{"material": "amorphous Ge₂₇As₂₅Te₂₉Se₁₉", "family": "infrared chalcogenide glasses", "design": {"base": "Ge", "second": "Te", "second_percent": 29, "third": "Se", "third_percent": 19, "fourth": "As", "fourth_percent": 25}, "nominal_atomic_percent": {"As": 25.0, "Ge": 27.0, "Se": 19.0, "Te": 29.0}, "method": "One cell of this glass, which learned potentials quenched from the melt and DFT then relaxed. One cell's values scatter about the glass's. The melts were cooled under a load, which was chosen to bring six trial glasses near their measured densities. So fast a quench leaves more disorder than a real glass has, and the composition may really crystallise or unmix. VASP then calculated the cells in r²SCAN+rVV10 at one k-point, without spin. A cell counts as relaxed if no force is over 0.15 eV/Å. A learned potential proposes how the ions follow a strain or a field, and directions in which it slides are pinned. That can leave one cell's modulus a fifth too high. The moduli are Voigt's averages, an upper bound. Neighbours are counted within 0.4 Å of the sum of their covalent radii but not across four-membered rings, and their means are over the atoms. The mean bond length averages each kind of bond's median. The formation energy is from the elements' crystals and molecules, whose runs had their own cutoff and k-meshes, with no correction. The electrons' responses are plain r²SCAN's. The spectrum is of independent electrons on a finer mesh, with the empty bands raised by HSE06's shift. Tauc's line is fitted where α is 100,000 to 400,000 per cm. The index is at 1550 nm, from that spectrum alone. The index leaves out the defects' absorption, below the Tauc gap or under 0.25 eV in r²SCAN. A nearly gapless cell's index can be a fifth from the others'.", "check_against_measurements": {"summary": "Against measurements on chalcogenide films and glasses, this method's mean error, and its root-mean-square error in a change, were: density 3% low and 4% (32 cases, and 1 with no value); Young's modulus 14% low and 20% (32 cases); index 7% high and 11% (18 cases); dielectric constant κ 4% high and 24% (8 cases, and 2 with no value); Tauc gap 22% low and 29% (27 cases). Over amorphous materials of all sorts, they were 1% high and 2% for 50 bond lengths, and 1% high and 13% for 53 coordination numbers. Between like materials the Tauc gap did no better than predicting no change. There were too few cases to judge dielectric constant κ. No formation energy or thermal conductivity was compared.", "properties": {"density": {"bar": "met", "least_change_taken_as_resolved": "10%"}, "Young's modulus": {"bar": "missed, with an error in a change of 20%, against a bar of 13% and 44% for predicting no change", "least_change_taken_as_resolved": "22%"}, "refractive index": {"bar": "missed, with an error in a change of 11%, against a bar of 3.5% and 22% for predicting no change", "least_change_taken_as_resolved": "13%"}, "mean bond length": {"bar": "missed, with an error in a change of 2.7% among films, against a bar of 2% and 22% for predicting no change", "least_change_taken_as_resolved": "4%"}, "mean coordination number": {"bar": "missed, with an error in a change of 13% (15% among films), against a bar of 10% and 69% for predicting no change", "least_change_taken_as_resolved": "17%"}}, "failed": {"Tauc gap, between like materials": "an error in a change of 29%, against a bar of 9% and 24% for predicting no change"}}, "atoms_in_the_cell": {"As": 26, "Ge": 28, "Se": 20, "Te": 30}, "density_g_per_cm3": 5.019, "youngs_modulus_gpa": 25.992, "mean_coordination": 2.788, "mean_bond_length_angstrom": 2.548, "formation_energy_ev_per_atom": -0.003, "refractive_index": 4.016, "tauc_gap_ev": 0.882, "bulk_modulus_gpa": 20.785, "shear_modulus_gpa": 10.062, "hse06_gap_between_levels_at_gamma_ev": 1.057, "failures": ["It gave no response to a field. Its ε∞ was very uneven or far too large, as a level in the gap can make it, and is left out."], "structure_from_the_learned_potential": {"cubic_cell_side_angstrom": 14.536, "positions_angstrom": {"As": [[7.201, 9.829, 12.782], [4.591, 14.075, 9.09], [0.967, 13.362, 7.601], [2.762, 5.512, 11.745], [1.296, 1.175, 11.846], [11.335, 10.295, 6.19], [4.779, 11.875, 7.999], [9.038, 9.976, 14.511], [6.515, 14.248, 5.846], [6.382, 2.808, 4.201], [2.983, 0.293, 7.324], [13.356, 0.173, 2.993], [13.921, 5.591, 3.437], [4.163, 1.948, 13.823], [8.118, 2.533, 7.745], [3.11, 13.642, 11.069], [4.273, 2.293, 3.028], [5.921, 2.023, 6.567], [10.21, 5.302, 3.425], [10.452, 3.63, 10.8], [8.163, 4.305, 11.412], [1.182, 14.463, 3.733], [7.422, 0.594, 3.662], [10.022, 12.952, 2.036], [2.121, 11.377, 10.765], [12.191, 4.025, 2.637]], "Ge": [[11.607, 3.51, 13.005], [7.585, 8.331, 2.382], [13.773, 0.03, 11.002], [9.239, 9.162, 5.517], [2.827, 3.334, 6.609], [10.126, 6.896, 12.884], [2.22, 6.652, 9.573], [7.191, 2.077, 11.423], [10.905, 12.623, 9.345], [3.902, 8.037, 0.607], [3.721, 8.369, 8.605], [14.03, 1.108, 0.846], [8.437, 10.032, 9.071], [11.829, 1.426, 14.274], [13.554, 11.971, 13.862], [13.497, 5.632, 8.531], [11.611, 2.6, 4.847], [5.962, 7.869, 13.754], [0.957, 3.739, 3.414], [1.035, 10.436, 0.591], [5.805, 0.154, 14.061], [5.644, 8.575, 5.366], [14.049, 3.368, 9.57], [1.312, 7.341, 12.592], [0.533, 6.773, 1.504], [2.392, 11.535, 8.331], [10.988, 6.284, 5.584], [4.167, 9.802, 2.338]], "Se": [[7.92, 0.87, 9.494], [2.765, 5.966, 0.882], [7.936, 0.905, 13.322], [13.954, 6.884, 13.936], [6.351, 6.922, 3.823], [2.622, 9.247, 13.469], [3.608, 9.507, 4.621], [11.146, 5.153, 0.066], [6.465, 10.39, 1.898], [4.827, 2.533, 11.616], [9.053, 7.113, 6.69], [0.693, 8.912, 2.472], [9.748, 8.881, 3.187], [7.192, 10.358, 5.751], [9.259, 12.382, 14.357], [5.233, 7.153, 7.212], [9.334, 3.377, 4.526], [1.113, 2.858, 1.173], [1.951, 9.432, 7.344], [2.886, 11.675, 1.629]], "Te": [[11.674, 4.212, 7.068], [11.222, 9.917, 8.771], [7.264, 4.712, 9.0], [11.685, 14.045, 12.568], [5.096, 10.126, 9.992], [11.277, 9.234, 13.407], [7.873, 6.57, 0.451], [4.052, 13.546, 5.22], [3.332, 4.612, 4.123], [12.681, 12.321, 2.122], [5.64, 13.962, 2.066], [0.985, 13.856, 14.238], [14.171, 3.561, 12.237], [10.122, 1.029, 1.663], [5.21, 6.608, 11.577], [14.07, 11.974, 10.707], [4.956, 12.628, 12.662], [0.243, 8.192, 10.382], [0.521, 2.025, 5.408], [1.982, 2.513, 9.518], [12.736, 1.174, 8.914], [8.599, 12.169, 10.66], [5.515, 3.439, 1.0], [11.271, 6.074, 10.504], [8.247, 8.136, 11.091], [11.411, 14.456, 5.41], [0.694, 12.359, 5.197], [12.782, 8.203, 5.501], [9.498, 13.435, 7.148], [1.44, 5.698, 7.183]]}}, "structure_relaxed_by_dft": {"cubic_cell_side_angstrom": 14.59, "positions_angstrom": {"As": [[7.189, 9.859, 12.808], [4.628, 14.091, 9.268], [1.019, 13.498, 7.6], [2.766, 5.589, 11.904], [1.068, 1.36, 11.915], [11.407, 10.272, 6.276], [4.819, 11.932, 8.109], [9.034, 9.989, 14.538], [6.588, 14.4, 5.812], [6.537, 2.903, 4.143], [3.092, 0.328, 7.418], [13.409, 0.156, 2.985], [14.06, 5.514, 3.43], [4.127, 1.976, 13.884], [8.223, 2.577, 7.738], [3.073, 13.732, 11.199], [4.289, 2.645, 3.123], [6.022, 2.148, 6.501], [10.32, 5.263, 3.375], [10.466, 3.573, 10.939], [8.176, 4.322, 11.521], [1.204, 14.535, 3.682], [7.385, 0.605, 3.559], [9.98, 12.974, 2.043], [2.067, 11.496, 10.867], [12.335, 4.042, 2.498]], "Ge": [[11.623, 3.383, 13.135], [7.648, 8.464, 2.386], [13.73, 0.06, 10.969], [9.341, 9.165, 5.496], [3.078, 3.389, 6.613], [10.167, 6.803, 12.94], [2.256, 6.667, 9.662], [7.152, 2.103, 11.43], [10.904, 12.534, 9.461], [3.9, 8.066, 0.698], [3.747, 8.411, 8.68], [14.034, 1.001, 0.768], [8.336, 9.97, 9.103], [11.83, 1.221, 14.3], [13.448, 12.015, 13.793], [13.529, 5.698, 8.434], [11.821, 2.501, 4.811], [5.955, 7.9, 13.857], [1.305, 3.714, 3.192], [0.944, 10.434, 0.707], [5.759, 0.166, 14.104], [5.725, 8.629, 5.419], [14.014, 3.423, 9.52], [1.347, 7.451, 12.691], [0.542, 6.782, 1.585], [2.414, 11.612, 8.419], [11.082, 6.246, 5.527], [4.168, 9.859, 2.394]], "Se": [[7.932, 0.923, 9.478], [2.775, 5.979, 0.974], [7.9, 0.858, 13.295], [14.049, 7.004, 14.048], [6.423, 7.029, 3.817], [2.616, 9.326, 13.618], [3.686, 9.575, 4.696], [11.215, 5.059, 0.166], [6.455, 10.492, 1.889], [4.791, 2.577, 11.673], [9.114, 7.078, 6.596], [0.857, 8.883, 2.603], [9.843, 8.998, 3.151], [7.314, 10.391, 5.806], [9.252, 12.41, 14.395], [5.296, 7.229, 7.283], [9.514, 3.316, 4.476], [0.641, 2.994, 0.769], [1.957, 9.481, 7.445], [2.824, 11.701, 1.714]], "Te": [[11.722, 4.203, 7.059], [11.165, 9.808, 8.848], [7.421, 4.747, 9.06], [11.634, 13.974, 12.479], [5.08, 10.175, 10.096], [11.256, 9.207, 13.448], [7.907, 6.627, 0.515], [4.115, 13.621, 5.32], [3.709, 4.879, 4.471], [12.649, 12.388, 2.05], [5.53, 14.097, 2.041], [0.884, 13.757, 14.202], [14.139, 3.699, 12.2], [10.042, 0.963, 1.588], [5.209, 6.673, 11.651], [14.082, 12.062, 10.607], [4.879, 12.653, 12.805], [0.268, 8.228, 10.458], [0.698, 1.994, 5.353], [1.889, 2.489, 9.622], [12.686, 1.232, 8.901], [8.511, 12.152, 10.657], [5.493, 3.539, 0.944], [11.429, 5.975, 10.581], [8.245, 8.08, 11.208], [11.447, 14.407, 5.473], [0.867, 12.419, 5.218], [12.821, 8.221, 5.439], [9.568, 13.368, 7.27], [1.546, 5.687, 7.261]]}}, "run_times": ["melt and quench on a learned NEP in LAMMPS, and an anneal on PET-MAD-S 1.6, 6 runs (96 to 104 atoms): 1,027 to 1,681 s each on 4 vCPUs (AMD EPYC).", "r²SCAN+rVV10 relaxation in VASP, 6 runs (96 to 104 atoms): 466 to 2,291 s each on 16 vCPUs (AMD EPYC).", "r²SCAN response to a field in VASP, 4 runs (96 to 104 atoms): 2,723 to 4,114 s each on 16 vCPUs (AMD EPYC).", "r²SCAN+rVV10 force constants in VASP, 4 runs (96 to 104 atoms): 409 to 952 s each on 16 vCPUs (AMD EPYC, Intel Xeon).", "r²SCAN+rVV10 elastic constants in VASP, 6 runs (96 to 104 atoms): 875 to 1,734 s each on 16 vCPUs (AMD EPYC, Intel Xeon).", "HSE06 levels in VASP, 4 runs (96 to 104 atoms): 191 to 206 s each on 16 vCPUs (AMD EPYC, Intel Xeon).", "r²SCAN optical spectrum in VASP, 4 runs (96 to 104 atoms): 421 to 758 s each on 16 vCPUs (AMD EPYC)."]}